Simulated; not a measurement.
{"formula": "MgMn5Cr(PO4)6", "space_group": "P1", "property": "relaxed structure and formation energy", "method": {"name": "r²SCAN+U (U = 1.7 eV on Mn and 1 eV on Cr)", "program": "dft", "known_error": "On oxides and halides with a U in our tests, it missed measured formation enthalpies by 0.03 eV per atom and volumes by 1% on average. Its competing phases and elements may have used any of our builds. Put on one zero, their energies agreed within 0.13 meV per atom in nine of ten, but about one magnetic run in fifty ended in another state."}, "notes": ["The hull is built from a list of measured and predicted phases of these elements, in the same method. Most of those were relaxed by a learned potential and then loosely by DFT, which in a few left the potential's cell as it was.", "The energies of the metals with a U, and of O₂, F₂ and Cl₂, each have a shift that is fitted to measured formation enthalpies.", "A label such as Mn1 counts that element's sites, in the structure's order.", "The formation energy is relative to hcp Mg, Mn's fitted energy, Cr's fitted energy, black P (measured enthalpies usually start from red P or else from white P, which lies higher) and O₂'s fitted energy.", "In our tests on oxides, the gap in r²SCAN with a U missed measured ones by 0.5 eV on average, and was about as often too wide as too narrow.", "r²SCAN+U can choose the wrong magnetic order, or give one to a crystal that really has none."], "caution": "Some of these results are doubtful; see the notes after them.", "structure": {"cell": {"a": 8.319, "b": 8.613, "c": 8.599, "alpha": 60.48, "beta": 60.38, "gamma": 87.64}, "sites": [["Mg", "1a", -0.0012, 0.0026, -0.0065], ["Mn", "1a", 0.1919, 0.7808, 0.21], ["Mn", "1a", 0.2598, 0.1632, 0.4617], ["Mn", "1a", 0.3196, 0.4906, 0.7919], ["Mn", "1a", 0.7417, 0.6057, 0.5185], ["Mn", "1a", 0.8035, 0.9692, 0.7966], ["Cr", "1a", 0.6782, 0.281, 0.2157], ["P", "1a", 0.0082, 0.0964, 0.2954], ["P", "1a", 0.4763, 0.1731, 0.71], ["P", "1a", 0.5044, 0.5909, -0.0078], ["P", "1a", 0.526, 0.8964, 0.2776], ["P", "1a", 1.009, 0.393, 0.7107], ["P", "1a", 0.9893, 0.666, 0.0135], ["O", "1a", -0.0057, 0.8621, 0.8434], ["O", "1a", 0.0436, 0.2151, 0.704], ["O", "1a", 0.0115, 0.0674, 0.487], ["O", "1a", 0.1832, 0.2474, 0.0947], ["O", "1a", 0.1764, 0.635, 0.8881], ["O", "1a", 0.1932, 0.4827, 0.6669], ["O", "1a", 0.2779, 0.0418, 0.9013], ["O", "1a", 0.3271, 0.6507, 0.0941], ["O", "1a", 0.3609, 0.8425, 0.2679], ["O", "1a", 0.4828, 0.4021, 0.1751], ["O", "1a", 0.4843, 0.2022, 0.5147], ["O", "1a", 0.4953, 0.061, 0.3065], ["O", "1a", 0.5052, 0.3643, 0.6818], ["O", "1a", 0.5114, 0.5621, 0.8249], ["O", "1a", 0.5429, 0.7384, 0.4534], ["O", "1a", 0.6374, 0.0966, 0.732], ["O", "1a", 0.6914, 0.7284, 0.8741], ["O", "1a", 0.7213, 0.9594, 0.0658], ["O", "1a", 0.8196, 0.1268, 0.3174], ["O", "1a", 0.8364, 0.3332, 0.9288], ["O", "1a", 0.8128, 0.5104, 0.1472], ["O", "1a", 0.9773, 0.5279, 0.534], ["O", "1a", 0.986, 0.7167, 0.1688], ["O", "1a", 1.004, 0.909, 0.3028]], "relaxed_in": "r²SCAN+U (U = 1.7 eV on Mn and 1 eV on Cr)", "before_relaxation": {"source": "a calculated one from the Materials Project", "space_group": "P1", "cell": {"a": 8.372, "b": 8.668, "c": 8.73, "alpha": 60.76, "beta": 61.83, "gamma": 89.75}, "sites": [["Mg", "1a", 0, 0, 0], ["Mn", "1a", 0.1933, 0.7776, 0.2072], ["Mn", "1a", 0.2587, 0.1462, 0.4726], ["Mn", "1a", 0.319, 0.4901, 0.7926], ["Mn", "1a", 0.7436, 0.6221, 0.52], ["Mn", "1a", 0.8059, 0.9799, 0.7957], ["Cr", "1a", 0.6787, 0.2789, 0.2151], ["P", "1a", 0.0094, 0.0968, 0.291], ["P", "1a", 0.4803, 0.1785, 0.7061], ["P", "1a", 0.4988, 0.5899, 0.0014], ["P", "1a", 0.525, 0.8885, 0.2881], ["P", "1a", 0.991, 0.3856, 0.7191], ["P", "1a", 0.9994, 0.6715, 0.0014], ["O", "1a", 0.0023, 0.871, 0.8413], ["O", "1a", 0.0071, 0.2044, 0.7115], ["O", "1a", 0.0218, 0.0583, 0.4775], ["O", "1a", 0.1816, 0.2497, 0.0886], ["O", "1a", 0.1825, 0.647, 0.8696], ["O", "1a", 0.1828, 0.4494, 0.6848], ["O", "1a", 0.2824, 0.044, 0.8955], ["O", "1a", 0.3174, 0.6356, 0.1058], ["O", "1a", 0.3615, 0.8308, 0.2742], ["O", "1a", 0.4822, 0.399, 0.1751], ["O", "1a", 0.4856, 0.2077, 0.5127], ["O", "1a", 0.4898, 0.0525, 0.3171], ["O", "1a", 0.5113, 0.3691, 0.6818], ["O", "1a", 0.5145, 0.5729, 0.8248], ["O", "1a", 0.5312, 0.7294, 0.4705], ["O", "1a", 0.6414, 0.1053, 0.7249], ["O", "1a", 0.6808, 0.7372, 0.8946], ["O", "1a", 0.721, 0.9503, 0.0895], ["O", "1a", 0.8196, 0.1264, 0.3205], ["O", "1a", 0.8218, 0.3332, 0.9288], ["O", "1a", 0.8219, 0.5155, 0.1291], ["O", "1a", 0.9722, 0.5324, 0.5394], ["O", "1a", 0.9951, 0.7118, 0.1633], ["O", "1a", 0.9984, 0.9105, 0.2913]]}}, "values": {"formation_energy_eV_per_atom": -2.41, "energy_above_hull_meV_per_atom": 47, "band_gap_eV": 1.02, "gap_is_direct": false, "least_direct_gap_eV": 1.13, "density_g_per_cm3": 3.41, "volume_Å3_per_atom": 12.14, "magnetic_order": "ferrimagnetic", "kind_of_order_is_decided_in_this_method": true, "net_moment_μB_per_formula_unit": 1.0, "dimensions_of_bonding": 3, "is_polar": true, "nearest_neighbours_Å": {"P–O": 1.5, "Mn–O": 1.84, "Cr–O": 1.91, "Mg–O": 2.03}, "neighbours": {"Mg": "6 O at 2.03 to 2.39 Å", "Mn1": "6 O at 1.84 to 2.26 Å [MnO₆ octahedron, uneven bonds, angles 77 to 101°]", "Mn2": "6 O (5 at 2.12 to 2.22 and 1 at 2.70 Å)", "Mn3": "6 O at 1.86 to 2.31 Å [MnO₆ octahedron, uneven bonds, angles 77 to 106°]", "Mn4": "6 O at 2.09 to 2.59 Å", "Mn5": "6 O (5 at 1.86 to 2.04 and 1 at 2.49 Å) [MnO₆ octahedron, uneven bonds, angles 72 to 109°]", "Cr": "6 O at 1.91 to 2.03 Å [CrO₆ octahedron, angles 80 to 96°]", "P1, P2, P3, P4, P5 and P6": "4 O at 1.50 to 1.59 Å", "O1 and O24": "1 P at 1.58 Å, 2 Mn (1 at 1.92 to 1.95 and 1 at 2.59 to 2.70 Å) and 1 Mg at 2.17 to 2.39 Å", "O2 and O23": "1 P at 1.57 to 1.59 Å, 1 Mg at 2.08 to 2.13 Å and 2 Mn (1 at 2.06 to 2.22 and 1 at 2.32 to 2.49 Å)", "O3, O15 and O22": "1 P at 1.52 to 1.55 Å and 2 Mn at 2.04 to 2.31 Å", "O4, O5, O9 and O17": "1 P at 1.50 to 1.52 Å and 1 Mn at 1.88 to 2.09 Å (P–O–Mn 143 to 170°)", "O6, O8 and O16": "1 P at 1.52 to 1.53 Å and 1 Mn at 1.84 to 1.86 Å (P–O–Mn 145 to 171°)", "O7 and O18": "1 P at 1.53 to 1.56 Å, 1 Mg at 2.03 to 2.07 Å and 1 Mn at 2.02 to 2.23 Å", "O10, O11 and O12": "1 P at 1.54 to 1.55 Å, 1 Cr at 1.98 to 2.03 Å and 1 Mn at 2.13 to 2.20 Å", "O13 and O14": "1 P at 1.55 Å and 2 Mn (1 at 1.92 to 1.97 and 1 at 2.20 to 2.21 Å)", "O19, O20 and O21": "1 P at 1.50 to 1.51 Å and 1 Cr at 1.91 to 1.97 Å (P–O–Cr 150 to 162°)"}, "shortest_distances_of_other_pairs_Å": {"Mn–Cr": 2.92, "Mn–Mn": 2.94, "Mg–Mn": 2.97, "Mg–Cr": 3.93}, "lowest_mixture_of_other_formulas": [{"formula": "MnPO4", "space_group": "P2_1/c", "share_of_atoms": 0.486, "formation_energy_eV_per_atom": -2.34, "structure_is_by_analogy": true}, {"formula": "MgMnP2O7", "space_group": "C2", "share_of_atoms": 0.297, "formation_energy_eV_per_atom": -2.666, "structure_is_from": "the Materials Project"}, {"formula": "Mn2P2O7", "space_group": "C2/m", "share_of_atoms": 0.149, "formation_energy_eV_per_atom": -2.459}, {"formula": "Cr2O3", "space_group": "R-3c", "share_of_atoms": 0.068, "formation_energy_eV_per_atom": -2.375, "structure_is_from": "the Materials Project"}], "energy_above_that_mixture_meV_per_atom": 47}, "notes_on_the_results": {"notes": ["DFT reaches this structure both by itself and after a learned potential has taken the relaxation's first steps. No distortion of lower symmetry was looked for, except any that an order of spins or orbitals brings, so the crystal may be unstable against one.", "Through its 6 O, Mg shares faces with 2 Mn, edges with 2 Mn and 1 P, and corners with 4 P. Through its 6 O, each Mn shares faces with 0 to 1 Mg, 1 to 2 Mn and 0 to 1 Cr, an edge with 0 to 1 Mg, and corners with 6 P. Through its 6 O, Cr shares a face with 1 Mn, and corners with 6 P. Through their 4 O, P1, P2, P4 and P5 each share corners with 1 Mg, 5 Mn and 1 Cr. Through its 4 O, P3 shares corners with 5 Mn and 1 Cr. Through its 4 O, P6 shares an edge with 1 Mg, and corners with 5 Mn and 1 Cr.", "No other structure of this formula was found to lie lower.", "Occupations of the d shells' natural orbitals, out of 1 for each spin, with U = 1 eV on Cr and 1.7 eV on Mn: Mn1, majority 1.00, 0.99 × 3, 0.41 and minority 0.22, 0.12, 0.09, 0.07, 0.06; Mn2, majority 1.00 × 2, 0.99 × 3 and minority 0.08, 0.06, 0.02 × 3; Mn3, majority 0.99 × 3, 0.98, 0.40 and minority 0.23, 0.13, 0.09, 0.07, 0.06; Mn4, majority 1.00 × 2, 0.99 × 2, 0.98 and minority 0.09, 0.06, 0.03, 0.02, 0.01. Other sites are left out.", "The electrons with a U may settle in several states, and this is the lowest that a search found in this cell.", "The band gap is indirect, from the zone-boundary point k = (0.5, −0.5, 0) to the zone-boundary point k = (0, 0, 0.5). Both edges of the gap belong to the majority spin. The least direct gap within one spin lies at a point near k = (0.03, 0.08, 0.35). Here k is in the reciprocal axes of the conventional cell."]}, "run_times": {"relaxation_and_ground_state": ["The learned potential PET-OMat, first guess at the structure, which DFT may not use (37 atoms): 30 s on 4 vCPUs (AMD EPYC).", "r²SCAN+U single point, 63 runs (spin-polarised): from 24 s (37 atoms, 3×3×3 k-mesh, light settings) to 4.7 min (74 atoms, 72 k-points) on 16 vCPUs, summing to 63 min.", "r²SCAN+U search for the lowest filling of the orbitals, 2 runs (37 atoms, 8 k-points, spin-polarised, light settings): 61 s to 3.9 min each on 4 vCPUs (AMD EPYC).", "r²SCAN+U search for the lowest filling of the orbitals (37 atoms, 8 k-points, spin-polarised, light settings): 87 s on 16 vCPUs (AMD EPYC).", "r²SCAN+U relaxation, 5 runs (spin-polarised): from 71 s (37 atoms, 3×3×3 k-mesh, 8 steps) to 2.6 min (37 atoms, 48 k-points, 9 steps) on 16 vCPUs (AMD EPYC), summing to 9.0 min.", "r²SCAN+U single point with band energies, 3 runs (37 atoms, 144 k-points, spin-polarised): from 2.1 min (bands at 15 k-points) to 3.5 min (bands at 121 k-points) on 16 vCPUs (AMD EPYC), summing to 8.3 min.", "Together these used 22 vCPU-hours."]}}